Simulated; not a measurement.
{"material": "Hf0.5Zr0.5O2 with Ga on 12.5% of the cation sites and Ta on 12.5% of the cation sites, stress-free", "series": ["Hf0.5Zr0.5O2 with 4 X on cation sites and 4 Ta on cation sites, in a cell of 32 formula units, stress-free: the element X changes", "Hf0.5Zr0.5O2 with n Ga on cation sites and n Ta on cation sites, in a cell of 32 formula units, stress-free: the number n changes", "Fluorite oxides with 4 Ga on cation sites and 4 Ta on cation sites, in a cell of 32 formula units, stress-free: the host changes"], "method": "Plane-wave PAW DFT in our DFT code, with static nuclei, in a neutral periodic cell of 32 formula units, Hf12Zr12Ga4Ta4O64. Structures were searched with the learned potential PET-MAD, which also proposed the steps, and relaxed on r²SCAN+rVV10's forces at the k-point (¼, ¼, ¼). Values in r²SCAN, PBEsol and LDA are each relaxed again in that functional, on its own lattice, and HSE06's are single points on the r²SCAN+rVV10 structures. Energies, gaps and charges are taken on four k-points that include Γ, after a search for lower electronic states, which also tries spin in the main method, and in the others if the gap is narrow. A gap is between the last filled and the first empty level there, a defect's included. The smooth cutoff is centred at 570 eV, or 510 eV in HSE06. The cell's edges are free and its angles held. The polar phase's long axis is a, its polar and spacer layers alternate along b, and its polar axis is c. Space groups are those of the pure oxides. The starting state was tested for a plateau by relaxing its atoms further, towards 0.001 eV/Å, and then its cell if they moved, and any fall of over 0.5 meV per formula unit was kept. The reversed states and any minimum on a route weren't tested so. The cations are in one fixed quasi-random arrangement. Coordinations are Hoppe's effective ones, with their weighted bond lengths. The dopants' and vacancies' sites aren't searched again in the reversed state, so it can differ in energy. Uniform reversal is a climbing elastic band on which the rows of anions along c are held in step, as is the ions' net shift along a and b. The atoms are otherwise free. A barrier is its top over the starting state. That top wasn't tested for a second unstable direction, so a lower way may lie beside it. The polarisation is half the charge that a reversal moves along c, by Berry phases. Those phases, and the images' and the reversed state's energies, are at (¼, ¼, ¼). The steepest slope is the field along c at which the band's own path would run downhill throughout. Nothing is relaxed in a field, so it only estimates the intrinsic coercive field. Real films switch by nuclei and moving walls, at lower fields. The free path holds no atoms, and its barrier depends on the cell's size. It was searched with PET-MAD, on which its way between the saddles rests. The other methods have only the saddle that is highest in the main one.", "known_errors": ["The checks against measurements give mean differences, for r²SCAN+rVV10 unless another method is named. Our marks were set beforehand. A value's is in brackets, and changes between compositions or stresses have to be within 50% of their size, with 80% going the right way.", "The polarisation by the tetragonal route, against spontaneous ones inferred from Y-doped HfO2 films: 12% off on 3 values (mark 20%). This met our marks.", "That polarisation, against √3 times the remanent one of (111) HfO2 films with Ce, Y or Zr: 2.1 times as large on 5 values (mark 20%); the changes are 46% off; 2 of 2 go the right way. This missed our marks. A remanent value counts only the part of a film that is polar and switches.", "The steepest slope of a uniform reversal's energy against its polarisation, on the route where it's least, against the coercive fields along c of (111) HfO2 films with Ce, Y or Zr: 7.7 times as large on 5 values (mark 50%). This missed our marks. Films switch by nuclei and moving walls.", "Barriers have no measured values. Other dopants weren't checked, nor the effects of vacancies or strain.", "VASP's r²SCAN+rVV10 differs by 4% on 22 barriers (of 74 meV per formula unit on average).", "In undoped crystals, on 24 barriers (of 106 meV per formula unit on average), the differences from the RPA are 5% for r²SCAN+rVV10, 7% for r²SCAN, 5% for PBEsol, 9% for LDA and 12% for HSE06.", "The free path is searched twice, the second time harder, and the lower sound one is kept. ", "Our DFT code warns that the Berry phases' mesh is coarse, but 2×2×4 k-points changed 15 polarisations by 0.3% at most.", "Another quasi-random arrangement of the dopants changed 48 uniform barriers by 11% on average, and 37 meV per formula unit at most."], "doubts": ["Some of these results are doubtful; see the notes after them."], "starting_state": {"r²SCAN+rVV10": {"a_b_c_A": [5.268, 4.978, 5.025], "volume_per_cation_site_A3": 32.95, "by_element": {"Ga": {"coordination": 5.4, "bond_A": 2.005, "bader_charge_e": 2.02}, "Hf": {"coordination": 6.5, "bond_A": 2.117, "bader_charge_e": 2.73}, "Zr": {"coordination": 6.4, "bond_A": 2.128, "bader_charge_e": 2.69}, "Ta": {"coordination": 6.3, "bond_A": 2.031, "bader_charge_e": 3.04}, "O": {"coordination": 3.2, "bond_A": 2.095, "bader_charge_e": -1.33}}, "mean_anion_shifts_from_fluorite_A": {"tetragonal_along_a": 0.396, "polar_along_c": 0.233, "antipolar_along_c": 0.266}}, "gap_eV": {"r²SCAN+rVV10": 4.03, "HSE06": 5.18}}, "uniform_reversal": {"by the tetragonal structure": {"motion": "The threefold oxygens go back through their fluorite sites, and the same layers end polar.", "barrier_meV_per_formula_unit": {"r²SCAN+rVV10": 19.5, "HSE06": 13.2}, "HSE06_along_the_band": {"about": "The r²SCAN+rVV10 top is image 3, where the start is 0. HSE06 was run on each inner image whose r²SCAN+rVV10 energy over the start is positive and exceeds 80% of HSE06's at that top, and its highest counts as its top. Its own path wasn't relaxed.", "energy_by_image_meV_per_formula_unit": {"2": 9.2, "3": 13.2, "4": 11.5}}, "polarisation_uC_per_cm2": {"r²SCAN+rVV10": 35.3, "PBEsol": 36.8, "LDA": 44.9}, "steepest_slope_as_a_field_there_and_back_MV_per_cm": {"r²SCAN+rVV10": [6.3, 36.0], "PBEsol": [6.2, 29.2], "LDA": [7.8, 12.9]}, "reversed_state's_energy_meV_per_formula_unit": {"r²SCAN+rVV10": -12.0, "PBEsol": -8.2, "LDA": -5.9}, "r²SCAN+rVV10": {"tetragonal_minimum": "a distorted one, in which only 50% of the Hf and Zr that could have eight bonds keep them", "anions'_mean_travel_against_the_cations_A": 0.373, "effective_charge_of_an_anion_over_that_travel_e": -1.95, "images": {"charge_switched_uC_per_cm2": [0.0, 8.6, 16.9, 25.4, 35.2, 38.0, 37.3, 43.1, 48.9, 53.8, 60.1, 65.4, 70.6], "energy_meV_per_formula_unit": [0.0, 6.6, 16.3, 19.6, 12.4, -3.9, -12.1, -9.6, -5.4, -3.9, -6.1, -10.0, -12.0], "largest_force_left_eV_per_A": 0.03}}, "top": {"r²SCAN+rVV10": {"a_b_c_A": [5.283, 5.017, 5.02], "volume_per_cation_site_A3": 33.26, "by_element": {"Ga": {"coordination": 4.2, "bond_A": 1.917, "bader_charge_e": 2.0}, "Hf": {"coordination": 5.9, "bond_A": 2.102, "bader_charge_e": 2.73}, "Zr": {"coordination": 6.1, "bond_A": 2.114, "bader_charge_e": 2.69}, "Ta": {"coordination": 5.7, "bond_A": 2.002, "bader_charge_e": 3.03}, "O": {"coordination": 2.8, "bond_A": 2.066, "bader_charge_e": -1.33}}, "mean_anion_shifts_from_fluorite_A": {"tetragonal_along_a": 0.383, "polar_along_c": 0.096, "antipolar_along_c": 0.117}}, "gap_eV": {"r²SCAN+rVV10": 4.18, "HSE06": 5.34}}}, "with the layers changing roles": {"motion": "The spacer layers turn polar as the polar ones turn into spacers. Halfway is the Pbcn structure, or the tetragonal one where the antipolar shift vanishes.", "barrier_meV_per_formula_unit": {"r²SCAN+rVV10": 33.2, "PBEsol": 38.0}, "HSE06_along_the_band": {"about": "The r²SCAN+rVV10 top is image 9, where the start is 0. HSE06 was run on each inner image whose r²SCAN+rVV10 energy over the start is positive and exceeds 80% of HSE06's at that top, and its highest counts as its top. Its own path wasn't relaxed.", "energy_by_image_meV_per_formula_unit": {"1": -1.2, "2": 0.5, "3": -3.9, "4": -15.3, "5": -25.8, "6": -32.2, "7": -25.3, "8": -10.7, "9": 3.0, "10": 8.3, "11": 7.7, "the band's end": 11.1}}, "another_way": "In r²SCAN+rVV10 this band keeps an antipolar shift halfway, as the Pbcn structure does. A second band to the same state, begun by the tetragonal structure, has a barrier of 28.8 meV per formula unit. So this route's other values aren't for the lowest way to that state.", "polarisation_uC_per_cm2": {"r²SCAN+rVV10": 42.1, "r²SCAN": 29.2, "PBEsol": 44.2, "LDA": 48.3}, "steepest_slope_as_a_field_there_and_back_MV_per_cm": {"r²SCAN+rVV10": [6.5, 5.6], "r²SCAN": [7.8, 2.9], "PBEsol": [7.3, 6.1]}, "reversed_state's_energy_meV_per_formula_unit": {"r²SCAN+rVV10": 12.1, "r²SCAN": 9.8, "PBEsol": 11.7, "LDA": 12.3}, "no_field": "In LDA the band takes another way, or is too irregular for one.", "antipolar_shift_near_halfway_A": {"r²SCAN+rVV10": 0.35, "r²SCAN": 0.34, "PBEsol": 0.37, "LDA": -0.01}, "r²SCAN+rVV10": {"anions'_mean_travel_against_the_cations_A": 0.447, "effective_charge_of_an_anion_over_that_travel_e": -1.94, "images": {"charge_switched_uC_per_cm2": [0.0, 8.9, 17.9, 27.2, 34.8, 39.5, 41.5, 44.7, 49.8, 56.0, 65.0, 74.7, 84.3], "energy_meV_per_formula_unit": [0.0, 5.9, 16.8, 24.0, 24.3, 21.6, 21.3, 22.7, 29.5, 33.4, 27.8, 17.0, 12.1], "largest_force_left_eV_per_A": 0.04}}, "top": {"r²SCAN+rVV10": {"a_b_c_A": [5.482, 4.958, 5.067], "volume_per_cation_site_A3": 34.43, "by_element": {"Ga": {"coordination": 5.5, "bond_A": 1.993, "bader_charge_e": 2.04}, "Hf": {"coordination": 5.7, "bond_A": 2.077, "bader_charge_e": 2.73}, "Zr": {"coordination": 5.7, "bond_A": 2.094, "bader_charge_e": 2.69}, "Ta": {"coordination": 5.6, "bond_A": 1.985, "bader_charge_e": 3.04}, "O": {"coordination": 2.8, "bond_A": 2.058, "bader_charge_e": -1.33}}, "mean_anion_shifts_from_fluorite_A": {"tetragonal_along_a": 0.491, "polar_along_c": -0.072, "antipolar_along_c": 0.301}}, "gap_eV": {"r²SCAN+rVV10": 4.34, "HSE06": 5.48}}}, "across the cation planes": {"motion": "The threefold oxygens go on through a plane of cations, by the Pbcm structure. That moves charge the opposite way to the other two routes.", "barrier_meV_per_formula_unit": {"r²SCAN+rVV10": 134.3, "PBEsol": 134.4, "LDA": 126.9, "HSE06": 169.2}, "polarisation_uC_per_cm2": {"r²SCAN+rVV10": 80.1, "r²SCAN": 92.7, "PBEsol": 78.6, "LDA": 76.4}, "steepest_slope_as_a_field_there_and_back_MV_per_cm": {"r²SCAN+rVV10": [13.9, 14.7], "PBEsol": [14.1, 14.8], "LDA": [13.8, 13.9]}, "reversed_state's_energy_meV_per_formula_unit": {"r²SCAN+rVV10": 1.5, "r²SCAN": -2.4, "PBEsol": 1.8, "LDA": 2.2}, "no_field": "In r²SCAN the band takes another way, or is too irregular for one.", "r²SCAN+rVV10": {"anions'_mean_travel_against_the_cations_A": 0.814, "effective_charge_of_an_anion_over_that_travel_e": -2.03, "images": {"charge_switched_uC_per_cm2": [0.0, 8.6, 21.4, 38.1, 55.2, 73.4, 100.6, 122.7, 140.0, 151.5, 160.3], "energy_meV_per_formula_unit": [0.0, 7.8, 39.5, 82.9, 120.7, 134.1, 113.8, 77.2, 32.4, 7.0, 1.5], "largest_force_left_eV_per_A": 0.04}}, "top": {"r²SCAN+rVV10": {"a_b_c_A": [5.213, 4.914, 4.982], "volume_per_cation_site_A3": 31.91, "by_element": {"Ga": {"coordination": 5.4, "bond_A": 2.01, "bader_charge_e": 2.02}, "Hf": {"coordination": 6.5, "bond_A": 2.125, "bader_charge_e": 2.72}, "Zr": {"coordination": 6.2, "bond_A": 2.125, "bader_charge_e": 2.68}, "Ta": {"coordination": 6.0, "bond_A": 2.014, "bader_charge_e": 3.01}, "O": {"coordination": 3.1, "bond_A": 2.082, "bader_charge_e": -1.33}}, "mean_anion_shifts_from_fluorite_A": {"tetragonal_along_a": 0.365, "polar_along_c": 0.598, "antipolar_along_c": 0.601}}, "gap_eV": {"r²SCAN+rVV10": 3.97, "HSE06": 5.06}}}}, "easiest_uniform_route": {"r²SCAN+rVV10": "by the tetragonal structure", "note": "r²SCAN+rVV10 counts the second band with the layers changing roles. The other methods have only the first bands."}, "lowest_free_path_found": {"search": "PET-MAD relaxed 22 paths, towards 3 reversed states. The one that was kept, by its r²SCAN+rVV10 top, began as the route by the tetragonal structure, taken as a moving front. It has 3 high summits in PET-MAD, of which r²SCAN+rVV10 refined 2. No path began from the second, lower band with the layers changing roles, which might have led to a lower one.", "barrier_meV_per_formula_unit": {"r²SCAN+rVV10": 5.4, "r²SCAN": 3.6, "PBEsol": 6.3, "LDA": 9.3}, "r²SCAN+rVV10": {"barrier_eV_per_cell": 0.17, "barrier_over_the_lowest_uniform_one": 0.28, "rows_of_oxygen_at_the_top": {"under a fifth of the way": 4, "on their way": 4, "over four fifths of the way": 0}}, "top": {"r²SCAN+rVV10": {"a_b_c_A": [5.278, 5.009, 5.034], "volume_per_cation_site_A3": 33.27, "by_element": {"Ga": {"coordination": 4.4, "bond_A": 1.927, "bader_charge_e": 2.0}, "Hf": {"coordination": 6.0, "bond_A": 2.102, "bader_charge_e": 2.73}, "Zr": {"coordination": 6.2, "bond_A": 2.119, "bader_charge_e": 2.69}, "Ta": {"coordination": 6.1, "bond_A": 2.016, "bader_charge_e": 3.04}, "O": {"coordination": 2.9, "bond_A": 2.072, "bader_charge_e": -1.33}}, "mean_anion_shifts_from_fluorite_A": {"tetragonal_along_a": 0.388, "polar_along_c": 0.109, "antipolar_along_c": 0.144}}, "gap_eV": {"r²SCAN+rVV10": 4.31, "HSE06": 5.47}}}, "changes": {"from": "Hf0.5Zr0.5O2, stress-free", "the barrier to uniform reversal by the tetragonal structure, in meV per formula unit": {"r²SCAN+rVV10": -42.7, "HSE06": -46.2, "methods_agree_on_the_sign": "yes among these, but there is no value in r²SCAN"}, "the barrier to uniform reversal with the layers changing roles, in meV per formula unit": {"r²SCAN+rVV10": -65.1, "PBEsol": -59.3, "methods_agree_on_the_sign": "yes among these, but there is no value in LDA"}, "the barrier to uniform reversal across the cation planes, in meV per formula unit": {"r²SCAN+rVV10": -13.9, "PBEsol": -18.0, "LDA": -21.4, "HSE06": -12.3, "methods_agree_on_the_sign": "yes among these, but there is no value in r²SCAN"}, "the barrier on the lowest free path found, in meV per formula unit": {"r²SCAN+rVV10": -51.4, "r²SCAN": -57.8, "PBEsol": -50.0, "LDA": -46.6, "methods_agree_on_the_sign": "yes", "note": "The two paths lead to different reversed states, by different routes, which the methods can rank differently."}, "the polarisation that reverses by the tetragonal structure, in μC/cm²": {"r²SCAN+rVV10": -18.5, "PBEsol": -17.7, "LDA": -11.8, "methods_agree_on_the_sign": "yes among these, but there is no value in r²SCAN"}, "the polarisation that reverses across the cation planes, in μC/cm²": {"r²SCAN+rVV10": 12.8, "r²SCAN": 24.2, "PBEsol": 11.6, "LDA": 9.7, "methods_agree_on_the_sign": "yes"}}, "r²SCAN+rVV10_structure_at_the_top_by_the_tetragonal_structure": {"cell_A": [[10.566, 0.0, 0.0], [0.0, 10.034, 0.0], [0.0, 0.0, 10.04]], "fractional_positions": {"Ga": "0.0079 0.9937 0.0094; 0.5055 0.2632 0.2672; 0.5091 0.4971 0.4980; 0.7595 0.7528 0.0108", "Hf": "0.0033 0.0035 0.5096; 0.9978 0.2363 0.7683; 0.0001 0.5016 0.5178; 0.9926 0.7495 0.2522; 0.2639 0.2426 0.5133; 0.2544 0.7444 0.5076; 0.5021 0.2596 0.7493; 0.4980 0.5029 0.0154; 0.4937 0.7498 0.2711; 0.7287 0.9936 0.7698; 0.7553 0.2436 0.9953; 0.7657 0.2491 0.5005", "Zr": "0.9928 0.2337 0.2536; 0.0041 0.4953 0.0107; 0.9923 0.7609 0.7698; 0.2412 0.0092 0.2643; 0.2421 0.9980 0.7648; 0.2685 0.2464 0.0160; 0.2328 0.4958 0.7591; 0.2638 0.7516 0.0104; 0.5032 0.0050 0.0198; 0.5130 0.0174 0.4993; 0.7449 0.9984 0.2461; 0.7605 0.7498 0.5047", "Ta": "0.2285 0.5030 0.2657; 0.4861 0.7407 0.7502; 0.7471 0.5022 0.2459; 0.7352 0.5162 0.7548", "O": "0.1567 0.1492 0.1486; 0.1052 0.1338 0.3914; 0.1533 0.1326 0.6419; 0.0944 0.1109 0.8919; 0.0837 0.3967 0.1718; 0.1757 0.3952 0.4135; 0.0803 0.3851 0.6596; 0.1586 0.3746 0.9076; 0.1538 0.6358 0.1411; 0.0913 0.6253 0.3825; 0.1483 0.6254 0.6295; 0.0882 0.6199 0.8821; 0.0844 0.8956 0.1495; 0.1593 0.8841 0.4025; 0.0867 0.8885 0.6513; 0.1578 0.8658 0.8929; 0.4142 0.1535 0.1447; 0.3545 0.1093 0.3962; 0.4028 0.1157 0.6419; 0.3460 0.1004 0.9032; 0.3306 0.4066 0.1433; 0.4232 0.3619 0.4042; 0.3362 0.3553 0.6631; 0.4183 0.3532 0.9075; 0.4128 0.6461 0.1225; 0.3361 0.6243 0.3636; 0.4113 0.6162 0.6162; 0.3418 0.6141 0.8787; 0.3417 0.8880 0.1446; 0.4114 0.8579 0.4186; 0.3282 0.8387 0.6712; 0.4202 0.8497 0.9014; 0.6606 0.1152 0.1102; 0.6081 0.1451 0.3681; 0.6523 0.1332 0.6252; 0.5930 0.1263 0.8742; 0.5903 0.3857 0.1530; 0.6844 0.3934 0.3878; 0.5879 0.4065 0.6399; 0.6638 0.3840 0.8814; 0.6594 0.6267 0.1266; 0.5961 0.6270 0.3928; 0.6558 0.6566 0.6538; 0.5776 0.6144 0.8679; 0.5811 0.8930 0.1715; 0.6623 0.8942 0.4109; 0.5703 0.8897 0.6656; 0.6604 0.8757 0.9174; 0.9041 0.1076 0.1173; 0.8558 0.1122 0.3755; 0.9088 0.1423 0.6172; 0.8398 0.1301 0.8588; 0.8327 0.3570 0.1546; 0.9269 0.3519 0.4088; 0.8275 0.3873 0.6496; 0.9113 0.3590 0.9064; 0.9035 0.5994 0.1470; 0.8421 0.6074 0.3823; 0.8953 0.6278 0.6392; 0.8290 0.6219 0.8892; 0.8293 0.8379 0.1598; 0.9139 0.8560 0.4040; 0.8369 0.8792 0.6485; 0.9076 0.8761 0.9083"}}, "notes_on_the_results": {"doubts": ["In r²SCAN, the reversed state of the route by the tetragonal structure relaxed to a structure nearer to the Pbcn phase. It ended 0.30 Å rms from the pure Pbcn phase, with 1 atom over 0.7 Å from its sites, and 44% of the way to the polar phase.", "On the route with the layers changing roles none of HSE06's inner points lies above the end, so it's given no barrier.", "In LDA the band with the layers changing roles settled on another way than in r²SCAN+rVV10, so its top (31.2 meV per formula unit) isn't counted as this route's barrier.", "In r²SCAN the band across the cation planes settled on another way than in r²SCAN+rVV10, so its top (154.9 meV per formula unit) isn't counted as this route's barrier.", "The structure found as the free path's top lies no higher than an end of its path in HSE06 (-1.3 meV per formula unit), so it's no top there, and isn't given as a barrier.", "The free path's top lies at -0.17 eV a cell in PET-MAD and 0.18 in r²SCAN+rVV10, where an atom has moved 0.36 Å from the path. So the search is a poor guide here, and it wasn't tested that this saddle still joins the two states."]}, "run_times": ["tighter r²SCAN+rVV10 relaxations of the phases in our DFT code, 13 runs (96 atoms): 64 to 314 s each on 8 vCPUs (AMD EPYC, Intel Xeon).", "one route's r²SCAN+rVV10 relaxations and elastic bands in our DFT code, with starts and steps from PET-MAD, 5 runs (96 atoms): 678 to 3,552 s each on 8 vCPUs (AMD EPYC, Intel Xeon).", "a search for paths with PET-MAD, and its r²SCAN+rVV10 saddles in our DFT code, 4 runs (96 atoms): 842 to 2,643 s each on 16 vCPUs (Intel Xeon, Intel Xeon 6975P-C).", "r²SCAN+rVV10 single points in our DFT code, with a search for lower electronic states and Bader charges (96 atoms): 3,958 s on 8 vCPUs (AMD EPYC).", "the phases, bands and saddle relaxed again in r²SCAN, in our DFT code, with steps from PET-MAD (96 atoms): 4,217 s on 8 vCPUs (AMD EPYC).", "tighter r²SCAN relaxations of the phases in our DFT code (96 atoms): 234 s on 8 vCPUs (AMD EPYC).", "r²SCAN single points in our DFT code, with a search for lower electronic states (96 atoms): 567 s on 8 vCPUs (AMD EPYC).", "the phases, bands and saddle relaxed again in PBEsol, in our DFT code, with steps from PET-MAD (96 atoms): 3,822 s on 8 vCPUs (AMD EPYC).", "tighter PBEsol relaxations of the phases in our DFT code (96 atoms): 186 s on 8 vCPUs (AMD EPYC).", "PBEsol single points in our DFT code, with a search for lower electronic states (96 atoms): 141 s on 8 vCPUs (AMD EPYC).", "the phases, bands and saddle relaxed again in LDA, in our DFT code, with steps from PET-MAD (96 atoms): 4,859 s on 8 vCPUs (AMD EPYC).", "tighter LDA relaxations of the phases in our DFT code (96 atoms): 134 s on 8 vCPUs (AMD EPYC).", "LDA single points in our DFT code, with a search for lower electronic states (96 atoms): 142 s on 8 vCPUs (AMD EPYC).", "HSE06 single points in our DFT code, with a search for lower electronic states, 4 runs (96 atoms): 15 to 131 s each on one H100.", "r²SCAN+rVV10 single points in our DFT code, with a search for lower electronic states and Berry phases (96 atoms): 2,667 s on 16 vCPUs (Intel Xeon).", "r²SCAN single points in our DFT code, with a search for lower electronic states and Berry phases (96 atoms): 983 s on 8 vCPUs (AMD EPYC).", "PBEsol single points in our DFT code, with a search for lower electronic states and Berry phases (96 atoms): 405 s on 8 vCPUs (AMD EPYC).", "LDA single points in our DFT code, with a search for lower electronic states and Berry phases (96 atoms): 432 s on 8 vCPUs (AMD EPYC).", "r²SCAN+rVV10 single points in our DFT code, with a search for lower electronic states, 2 runs (96 atoms): 101 to 338 s each on 16 vCPUs (AMD EPYC, Intel Xeon)."]}